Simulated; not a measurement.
{"formula": "LaF3", "space_group": "P6_3cm", "property": "lattice thermal conductivity", "of": {"temperature_K": 300}, "method": {"name": "harmonic phonons by finite displacements in r²SCAN", "program": "Our DFT code for the forces and phonopy 4.13 for the interpolation, with our own scripts for the force constants and sums", "known_error": "In our tests of r²SCAN, 11 of 136 crystals with a measured structure had an imaginary mode, and in 7 crystals whose lowest mode was at 20i to 73i cm⁻¹, VASP's lay within 9 cm⁻¹ of it."}, "notes": ["The remaining notes are on the crystal's structure and ground state.", "The gap of a halide in r²SCAN is typically 25 to 35% too narrow, by our tests."], "caution": "Some of these results are doubtful; see the notes after them.", "values": {"conductivity_W_per_m_K": null}, "structure": {"cell": {"a": 7.179, "c": 7.348}, "sites": [["La", "6c", 0.3267, 0, 0], ["F", "2a", 0, 0, 0.0716], ["F", "4b", "1/3", "2/3", 0.4537], ["F", "6c", 0.2802, 0, 0.3312], ["F", "6c", 0.3755, 0, 0.6686]], "relaxed_in": "r²SCAN", "starting_structure": "a calculated one from the Materials Project"}, "ground_state": {"method": "r²SCAN", "program": "our DFT code", "energy_above_hull_meV_per_atom": 0, "magnetic_order": "none"}, "notes_on_the_results": {"notes": ["No conductivity was calculated, since the Boltzmann equation needs every phonon to be real.", "There are imaginary modes at 1 of the 4 wavevectors that were calculated. The lowest calculated mode is 23i cm⁻¹ at Γ. It has 77% of its kinetic energy on F and 23% on La. F moves furthest. So the crystal would probably distort at 0 K, unless zero-point motion prevents it. Heat can make such a structure stable, which harmonic phonons can't show."]}, "run_times": {"this_property": ["Our DFT code, r²SCAN single point (24 atoms, 48 k-points): 32 s on 4 vCPUs (AMD EPYC).", "Our DFT code, r²SCAN single point, 66 runs: from 10 s (24 atoms, 48 k-points) to 49 s (48 atoms, 24 k-points) on 16 vCPUs, summing to 30 min.", "Our DFT code, r²SCAN DFPT permittivity and Born charges with their ground state (24 atoms, 48 k-points, further k-points of its own for the field's response): 20 s on 16 vCPUs (AMD EPYC).", "phonopy, phonon spectrum and thermal properties from given force constants (24 atoms): 4 s on 4 vCPUs (AMD EPYC).", "phonopy, phonon density of states from given force constants (24 atoms): 3 s on 4 vCPUs (AMD EPYC).", "Together these used 8.2 vCPU-hours."]}}